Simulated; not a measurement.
{"formula": "BaAsS2", "space_group": "P2_1/c", "property": "band gap", "method": {"name": "HSE06, without phonons or spin–orbit coupling, but for the values that name the coupling", "program": "dft", "known_error": "In our tests on 150 semiconductors to which it gave 1 to 4 eV, HSE06 missed the measured gap by 0.3 eV on average, and was up to about 1 eV too narrow in ionic ones."}, "notes": ["HSE06's band edges were sought on its k-mesh, at points where the ground state's bands lie at or near their edges, and where its own levels pointed to a narrower gap. So a place that symmetry doesn't fix is usually taken from those bands, and is only rough.", "Coordinates of k are in the reciprocal axes of the conventional cell."], "values": {"band_gap_eV": 2.0, "gap_type": "indirect", "valence_top_at": "zone-boundary point k = (0.5, 0.5, −0.5)", "conduction_bottom_at": "near k = (0.5, 0.35, 0)", "least_direct_gap_eV": 2.08, "least_direct_gap_at": "zone-boundary point k = (0.5, 0, 0)", "band_gap_with_spin_orbit_eV": 1.99}, "structure": {"cell": {"a": 5.675, "b": 8.088, "c": 9.677, "beta": 95.41}, "sites": [["Ba", "4e", 0.1176, 0.0357, 0.2684], ["As", "4e", 0.4768, 0.1534, 0.9713], ["S", "4e", 0.135, 0.724, 0.5059], ["S", "4e", 0.3893, 0.1255, 0.742]], "relaxed_in": "r²SCAN+rVV10", "starting_structure": "a calculated one from the Alexandria database"}, "ground_state": {"method": "r²SCAN+rVV10", "program": "dft", "energy_above_hull_meV_per_atom": 27, "band_gap_eV": 1.52, "magnetic_order": "none"}, "notes_on_the_results": {"notes": ["The gap with spin–orbit coupling is HSE06's, less the 0.01 eV that the coupling takes from the gap in r²SCAN on this structure."]}, "run_times": {"this_property": ["HSE06 single point with band energies (16 atoms, 24 k-points, bands at 6 k-points): 40 s on 16 vCPUs (AMD EPYC).", "r²SCAN single point (16 atoms, 24 k-points): 11 s on 4 vCPUs (AMD EPYC).", "r²SCAN single point (16 atoms, 90 k-points): 11 s on 16 vCPUs (AMD EPYC).", "r²SCAN single point with band energies, 2 runs (16 atoms, 24 k-points): 10 s (bands at 34 k-points) and 14 s (bands at 71 k-points) on 16 vCPUs (AMD EPYC).", "r²SCAN single point with band energies (16 atoms, 24 k-points, bands at 9 k-points): 16 s on 4 vCPUs (AMD EPYC).", "r²SCAN+SOC single point with band energies (16 atoms, 24 k-points, with a search for the band edges over many further k-points): 20 s on 16 vCPUs (AMD EPYC).", "Together these used 27 vCPU-minutes.", "Of these, the runs added for a study of the band edges with spin–orbit coupling (methods run: r²SCAN, r²SCAN+SOC) used 16 vCPU-minutes.", "A calculation may also rest on runs that weren't added for it."]}}